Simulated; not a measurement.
{"formula": "Cs2TcF6", "space_group": "P-3m1", "property": "Bader charges", "method": {"name": "r²SCAN, with Bader's analysis of the density", "program": "our DFT code", "known_error": "In our tests on over 100 crystals, our DFT code's and VASP's mean charges of an element differed by 0.01 e in the median, and by about 0.3 e at most, in perchlorates, where our DFT code's match a calculation with all the electrons."}, "notes": ["A Bader charge is not an oxidation state: in a salt it's usually smaller, and in an alloy it also counts how the atoms share the space.", "Our own script averages the atoms' charges, and gives any maximum of the density on a bond between two like atoms of a non-metal or metalloid to those atoms.", "The remaining notes are on the crystal's structure and ground state.", "r²SCAN can choose the wrong magnetic order, or give one to a crystal that really has none."], "caution": "The crystal's structure or ground state is in some doubt; see the notes after the results.", "structure": {"cell": {"a": 6.264, "c": 4.984}, "sites": [["Cs", "2d", "1/3", "2/3", 0.2972], ["Tc", "1a", 0, 0, 0], ["F", "6i", 0.1496, 0.8504, 0.7842]], "relaxed_in": "r²SCAN", "starting_structure": "a measured one from the Crystallography Open Database"}, "values": {"mean_charges_e": {"Cs": 0.94, "Tc": 2.39, "F": -0.71}, "mean_basin_volumes_Å3": {"Cs": 33.2, "Tc": 10.4, "F": 15.4}}, "ground_state": {"method": "r²SCAN", "program": "our DFT code", "energy_above_hull_meV_per_atom": 0, "magnetic_order": "antiferromagnetic"}, "notes_on_the_results": {"notes": ["The remaining notes are on the crystal's structure and ground state.", "An estimate puts this formula's other structure higher. It rests on a stored DFT result in our DFT code's r²SCAN.", "Without a U, the gap in r²SCAN of a compound with moments on an open d shell can be several times too narrow."]}, "run_times": {"this_property": ["Our DFT code, r²SCAN single point with Bader charges (18 atoms, 144 k-points, spin-polarised): 21 s on 16 vCPUs (AMD EPYC)."]}}